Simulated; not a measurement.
{"formula": "NbBr5", "space_group": "P-1", "property": "Bader charges", "method": {"name": "r²SCAN+rVV10, with Bader's analysis of the density", "program": "our DFT code", "known_error": "In our tests on over 100 crystals, our DFT code's and VASP's mean charges of an element differed by 0.01 e in the median, and by about 0.3 e at most, in perchlorates, where our DFT code's match a calculation with all the electrons."}, "notes": ["Sites are numbered by element in the order of the structure's list, and are given only where an element's atoms differ by 0.05 e or more.", "A Bader charge is not an oxidation state: in a salt it's usually smaller, and in an alloy it also counts how the atoms share the space.", "Our own script averages the atoms' charges, and gives any maximum of the density on a bond between two like atoms of a non-metal or metalloid to those atoms."], "caution": "The crystal's structure or ground state is in some doubt; see the notes after the results.", "values": {"mean_charges_e": {"Nb": 2.13, "Br": -0.43}, "charges_of_unlike_sites_e": {"Br1": -0.38, "Br2": -0.41, "Br3": -0.52, "Br4": -0.43, "Br5": -0.38}, "mean_basin_volumes_Å3": {"Nb": 12.3, "Br": 34.3}}, "structure": {"cell": {"a": 6.485, "b": 7.067, "c": 9.614, "alpha": 108.93, "beta": 90.89, "gamma": 116.15}, "sites": [["Nb", "2i", 0.1073, 0.2225, 0.2236], ["Br", "2i", 0.0763, 0.8139, 0.5621], ["Br", "2i", 0.1236, 0.6156, 0.8516], ["Br", "2i", 0.2479, 0.1873, 0.9547], ["Br", "2i", 0.3105, 0.0051, 0.2484], ["Br", "2i", 0.4559, 0.5861, 0.3348]], "relaxed_in": "r²SCAN+rVV10", "starting_structure": "a measured one from the Crystallography Open Database"}, "ground_state": {"method": "r²SCAN+rVV10", "program": "our DFT code", "energy_above_hull_meV_per_atom": 0, "magnetic_order": "none"}, "notes_on_the_results": {"notes": ["The remaining notes are on the crystal's structure and ground state.", "In our tests on crystals of molecules, so narrow a gap in r²SCAN+rVV10 was typically 25 to 40% narrower than HSE06's."]}, "run_times": {"this_property": ["Our DFT code, r²SCAN+rVV10 single point with Bader charges (12 atoms, 120 k-points): 15 s on 16 vCPUs (AMD EPYC)."]}}